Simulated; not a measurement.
{"formula": "Tl5AuCl8", "space_group": "I-4", "property": "orbital make-up of the electronic states", "method": {"name": "r²SCAN+rVV10, with Löwdin's projections of the states", "program": "our DFT code", "known_error": "In our tests on 61 crystals, our DFT code and VASP agreed within 0.05 eV on a centre and 1 point on a share nine times in ten, but another choice of orbitals often changes a share by 10 to 60% of itself, and typically moves a centre by 0.1 eV, or by 0.3 for an early metal's d and 0.7 for a metal's p."}, "notes": ["Our DFT code projects the states on free atoms' orbitals, made orthogonal by Löwdin's method, and our own script averages over energy, so counts and shares are approximate.", "A shell's centre is the mean energy of the middle 80% of its filled states, over all its element's atoms, and its marks are the means around their 10% and 90% points. Its count includes its share of the bonds, so a formally empty shell has one too.", "Energies are from the valence-band top, and states are counted down to −12 eV, or −17 for Tl 6s, Tl 6p and Cl 3p. A shell may have gaps between its marks, so its centre is a mean and needn't be a level. Weight in a distant band can pull a mark far out, and the centre too.", "The shares of the highest filled and the lowest empty state are means over any states that are degenerate with them. Those within 0.3 eV can differ, since a flatter band nearby can outweigh that state.", "The rest of the states lies in shells that aren't named, such as most elements' outer s, or in no orbital, as between the atoms. Most metals' empty p shells aren't projected on, so their neighbours' counts and shares take in part of that weight.", "These states are calculated without spin–orbit coupling, which would split Au 5d and Tl 6p."], "caution": "The crystal's structure or ground state is in some doubt; see the notes after the results.", "structure": {"cell": {"a": 8.954, "c": 10.059}, "sites": [["Tl", "2a", 0, 0, 0], ["Tl", "8g", 0.1019, 0.255, 0.6018], ["Au", "2c", 0, 0.5, 0.25], ["Cl", "8g", 0.0599, 0.2492, 0.2539], ["Cl", "8g", 0.0702, 0.311, 0.8959]], "relaxed_in": "r²SCAN+rVV10", "starting_structure": "a calculated one from the Alexandria database"}, "values": {"filled_shells": {"Tl 6s": {"electrons_per_atom": 1.9, "centre_eV": -3.33, "lower_mark_eV": -5.1, "upper_mark_eV": -0.6}, "Tl 6p": {"electrons_per_atom": 0.8, "centre_eV": null, "lower_mark_eV": null, "upper_mark_eV": -1.1}, "Au 5d": {"electrons_per_atom": 9.0, "centre_eV": -4.9, "lower_mark_eV": -6.7, "upper_mark_eV": -2.4}, "Cl 3p": {"electrons_per_atom": 5.4, "centre_eV": -2.42, "lower_mark_eV": -5.0, "upper_mark_eV": -1.0}}, "shares_within_0.3_eV_of_the_valence_band_top_percent": {"Cl 3p": 60, "Tl 6s": 34, "Tl 6p": 4, "Au 5d": 1, "the rest": 1}, "shares_within_0.3_eV_of_the_conduction_band_bottom_percent": {"Cl 3p": 60, "Au 5d": 30, "Tl 6p": 3, "Tl 6s": 2, "the rest": 4}, "shares_of_the_highest_filled_state_percent": {"Cl 3p": 62, "Tl 6s": 33, "Tl 6p": 3, "the rest": 1}, "shares_of_the_lowest_empty_state_percent": {"Cl 3p": 58, "Au 5d": 30, "Tl 6p": 6, "Tl 6s": 1, "the rest": 5}}, "ground_state": {"method": "r²SCAN+rVV10", "program": "our DFT code", "energy_above_hull_meV_per_atom": 47, "magnetic_order": "none"}, "notes_on_the_results": {"notes": ["Part of Tl 6p lies far down, among the s bands, which pull its lower mark down to −14.7 eV, and can pull its centre too, which comes out at −4.72 eV, so neither is given as a value.", "The remaining notes are on the crystal's structure and ground state.", "In our tests on compounds of Rh, Ir, Pd, Pt or Au with oxygen or a halogen, so narrow a gap in r²SCAN+rVV10 was typically 45 to 65% narrower than HSE06's, which may itself be too wide."]}, "run_times": {"this_property": ["Our DFT code, r²SCAN+rVV10 single point with density of states (14 atoms, 5×5×5 k-mesh, 9×9×9 k-mesh for the density of states): 81 s on 16 vCPUs (Intel Xeon)."]}}